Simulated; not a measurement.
{"material": "amorphous SiO₂/largely crystalline HfO₂ with an oxide layer of 50% Ga and 50% Ta", "family": "dipole layers between amorphous silica and largely crystalline hafnia", "design": {"dopant": "Ta", "codopant": "Ga", "share": 50}, "added_cations_1e14_per_cm2": {"Ga": 3.63, "Ta": 3.63}, "method": "Learned potentials made this structure. NEP89 quenched the two films, and PET-MAD relaxed them, and then, with every mass set to 25 u, melted the middle of the stack at 5000 K, held it at 3200 K for 4.5 ps, cooled it to 1400 K in 9 ps and then to 100 K, and relaxed it. r²SCAN at 500 eV (PAW, Γ point, dipole correction) then relaxed it for up to 12 steps, towards 0.12 eV/Å. Atoms tagged 0 stayed where the potentials put them, and those tagged 2 moved as one body. The undoped stacks' and crystalline oxides' values were calculated beforehand in the DFT code, with the same PAW files. A threshold shift is the vacuum step of a blank, which is the same stack with a layer of HfO₂, less this stack's.", "check_against_measurements": "This method missed its check: for six elements, differences between mean shifts were 0.32 V off, where 0.25 was allowed and predicting no change gives 0.44. That supports a large change's direction, and not its size. The other quantities are unchecked. No measured shift was compared for Ga.", "limits": "There is no silicon channel, gate metal or fixed charge, and the layer was put at the interface by hand. The potentials have no explicit long-range electrostatics. PET-MAD's energies favour large dipoles more than r²SCAN's do, so it probably exaggerates differences between layers. The slab's free faces can set its gap. The melt's height is fixed by an assumed volume for each oxide, which the added thickness mostly repeats.", "note": "This is one small glass. Its step scatters from glass to glass by 0.6 to 1.2 V, depending on the layer, so only the mean of many is a prediction. A state's shares are as the DFT code divides it among the atoms, and another division would give other shares.", "zero_of_the_shifts": "The blank only adds HfO₂ to HfO₂, which should shift nothing, yet its vacuum step lies 0.26 ± 0.05 V from that of the stack with no layer, for an unknown cause. So the zero of these shifts is unsure by about that much, and those from the blank were mostly more negative than the measured ones.", "threshold_shift_of_all_cells_V": {"mean": 0.022, "standard_error": 0.058, "cells": 127, "mean_from_the_stack_with_no_layer": 0.29}, "r2SCAN": {"vacuum_step_hafnia_less_silica_eV": 0.062, "slab_gap_eV": 3.553, "highest_filled_state_shares": {"Si": 0.0, "O": 0.93, "Hf": 0.07, "Ta": 0.0, "Ga": 0.0}, "lowest_empty_state_shares": {"Si": 0.06, "O": 0.54, "Hf": 0.05, "Ta": 0.2, "Ga": 0.15}, "threshold_shift_V": -1.023, "largest_force_left_eV_per_angstrom": 0.095, "dopants": {"Ga": {"effective_coordination_number": 3.98, "oxygen_bond_angstrom": 1.853, "share_of_its_oxygens_on_Si": 0.2, "share_of_its_oxygens_on_Hf": 0.53}, "Ta": {"effective_coordination_number": 4.33, "oxygen_bond_angstrom": 1.88, "share_of_its_oxygens_on_Si": 0.17, "share_of_its_oxygens_on_Hf": 0.61}}, "Si_O_Si_bridges": 45, "oxygens_on_one_Si": 6, "O_O_bonds": 0}, "structure_from_the_learned_potentials": {"cell_angstrom": [10.5, 10.5, 29.0], "elements": "Si O Si O O Si Si O Si O O O O Si O Si O O O O Si O Si O O Si Si Si O O O O Si O O Si O O O Si O O O Si O Si O O O O O O O Si Si O O O O O O O Si Si Si O Si O O Si O O Hf Hf Hf Hf Hf O O O Hf Hf O Hf Hf O O O O O O Hf O O O O O O Hf Hf O Hf O O O O O O Hf O O O Hf O Hf O Hf Hf O O O O O Hf O Hf O O O O O Hf Hf O Hf Hf O O O O O O O O Ta O O Ga Ta O Ta O O Ga O O O O O O Ga O Ta O O O O Ga", "tags": "111100101001000000000101111000010101001010100010101100110001111111110011222122222111221121121212111112121112121222121121221212121221122121112122111111111111111111111111", "positions_angstrom": [[7.062, 4.748, 9.07], [7.384, 4.322, 12.989], [2.031, 0.804, 11.653], [1.247, 10.038, 12.361], [0.617, 8.298, 5.682], [5.634, 7.336, 8.363], [4.924, 2.971, 10.75], [6.863, 6.361, 8.812], [1.386, 8.61, 11.633], [8.092, 10.269, 7.759], [0.619, 5.64, 5.818], [4.936, 7.957, 9.686], [3.835, 1.949, 5.192], [0.667, 4.243, 6.648], [4.625, 6.351, 7.537], [8.202, 0.136, 6.164], [4.425, 3.103, 7.434], [7.179, 9.641, 5.352], [0.771, 4.534, 8.246], [8.822, 2.155, 8.393], [4.677, 1.736, 8.272], [5.806, 3.99, 9.834], [8.435, 2.931, 7.026], [0.739, 8.717, 10.141], [8.676, 1.241, 15.603], [3.169, 5.261, 11.142], [4.446, 1.635, 13.202], [1.352, 7.004, 6.278], [7.817, 1.752, 6.041], [5.42, 7.312, 5.191], [9.778, 3.491, 6.326], [10.102, 0.559, 10.132], [3.579, 0.453, 5.835], [8.984, 2.582, 11.692], [2.006, 3.444, 6.215], [4.483, 7.785, 11.228], [9.753, 10.49, 5.684], [1.272, 7.04, 7.912], [4.371, 6.199, 11.632], [5.799, 8.831, 5.757], [2.962, 8.288, 11.46], [2.869, 7.014, 5.73], [3.532, 0.726, 12.233], [7.788, 0.97, 8.807], [6.238, 1.427, 8.596], [0.658, 9.84, 6.18], [8.16, 4.614, 10.278], [2.009, 0.063, 5.625], [0.212, 6.082, 10.228], [0.725, 9.852, 7.789], [7.692, 0.665, 10.392], [6.346, 0.749, 16.887], [3.978, 0.544, 7.413], [3.627, 3.347, 6.038], [0.384, 5.961, 11.827], [2.053, 0.457, 10.033], [5.976, 8.555, 7.35], [4.214, 4.76, 5.439], [7.401, 4.099, 7.549], [1.825, 5.166, 12.103], [0.592, 7.44, 12.435], [4.16, 1.935, 9.778], [8.504, 4.121, 11.798], [1.231, 5.871, 9.005], [9.012, 1.018, 11.259], [3.656, 3.772, 11.36], [0.765, 10.164, 9.4], [9.688, 5.076, 12.378], [4.566, 9.791, 5.274], [4.319, 6.324, 5.934], [1.301, 2.168, 12.108], [2.706, 5.674, 9.663], [6.913, 4.373, 22.278], [9.501, 2.62, 23.376], [4.25, 9.622, 23.369], [8.221, 1.339, 17.621], [9.503, 9.619, 23.374], [8.354, 0.873, 23.802], [5.504, 6.12, 21.793], [2.783, 6.122, 21.989], [1.667, 4.373, 22.28], [5.24, 6.149, 19.69], [2.869, 9.76, 18.862], [0.058, 2.622, 19.587], [9.5, 6.118, 23.376], [5.544, 4.375, 23.752], [6.745, 8.098, 20.075], [1.41, 4.409, 20.146], [0.294, 7.875, 23.742], [0.597, 9.026, 17.649], [5.46, 3.631, 15.347], [1.667, 7.873, 22.272], [0.993, 4.436, 14.466], [8.353, 4.373, 23.804], [9.434, 0.762, 19.277], [0.294, 4.368, 23.75], [9.422, 4.463, 19.845], [9.646, 8.224, 19.742], [9.608, 8.068, 16.991], [0.939, 9.431, 19.555], [1.376, 0.899, 20.191], [6.916, 7.868, 22.274], [4.212, 4.389, 20.024], [2.78, 2.625, 21.992], [4.282, 1.1, 19.798], [8.986, 0.172, 12.635], [4.201, 7.778, 20.197], [0.256, 2.615, 21.794], [5.475, 2.75, 19.606], [8.034, 6.118, 21.982], [8.221, 9.546, 17.659], [5.501, 2.631, 21.793], [6.917, 0.872, 22.274], [2.78, 9.623, 21.981], [4.808, 9.508, 19.71], [5.543, 0.874, 23.741], [8.136, 9.499, 19.661], [2.754, 4.362, 18.555], [8.354, 7.865, 23.802], [1.667, 2.527, 18.354], [8.029, 2.624, 21.988], [3.104, 7.876, 23.799], [6.786, 0.575, 20.033], [4.251, 2.624, 23.379], [6.751, 4.561, 20.056], [1.664, 0.872, 22.275], [10.477, 6.726, 15.747], [3.103, 0.871, 23.8], [1.144, 5.591, 17.882], [0.252, 9.624, 21.788], [5.544, 7.873, 23.745], [4.73, 7.081, 16.72], [8.036, 4.623, 18.322], [3.103, 4.376, 23.809], [4.252, 6.123, 23.378], [0.082, 6.166, 19.63], [5.503, 9.618, 21.786], [5.159, 0.795, 14.355], [5.079, 8.95, 17.606], [3.747, 6.167, 18.183], [0.259, 6.118, 21.795], [2.635, 4.075, 16.451], [0.294, 0.868, 23.748], [8.026, 9.62, 21.992], [1.462, 5.612, 15.909], [6.974, 9.366, 14.656], [1.524, 7.645, 20.188], [1.846, 3.39, 13.322], [4.992, 10.369, 16.104], [4.502, 8.665, 15.191], [6.77, 4.742, 14.782], [2.999, 6.611, 15.647], [3.529, 0.971, 16.575], [3.912, 2.833, 16.108], [9.414, 2.976, 17.872], [9.111, 6.383, 18.118], [7.988, 4.647, 16.079], [6.004, 6.51, 14.865], [9.687, 9.106, 15.149], [4.292, 3.015, 17.971], [2.801, 1.117, 18.701], [3.429, 2.673, 14.024], [8.565, 10.306, 14.46], [5.517, 2.323, 12.13], [6.963, 2.805, 18.236], [5.576, 8.408, 12.211], [6.236, 6.1, 17.82], [5.746, 8.18, 13.958]]}, "structure_after_r2SCAN": {"cell_angstrom": [10.5, 10.5, 29.0], "elements": "Si O Si O O Si Si O Si O O O O Si O Si O O O O Si O Si O O Si Si Si O O O O Si O O Si O O O Si O O O Si O Si O O O O O O O Si Si O O O O O O O Si Si Si O Si O O Si O O Hf Hf Hf Hf Hf O O O Hf Hf O Hf Hf O O O O O O Hf O O O O O O Hf Hf O Hf O O O O O O Hf O O O Hf O Hf O Hf Hf O O O O O Hf O Hf O O O O O Hf Hf O Hf Hf O O O O O O O O Ta O O Ga Ta O Ta O O Ga O O O O O O Ga O Ta O O O O Ga", "tags": "111100101001000000000101111000010101001010100010101100110001111111110011222122222111221121121212111112121112121222121121221212121221122121112122111111111111111111111111", "positions_angstrom": [[7.124, 4.765, 9.058], [7.566, 4.255, 12.788], [2.32, 0.711, 11.55], [1.452, 10.051, 12.331], [0.617, 8.298, 5.682], [5.634, 7.336, 8.363], [5.013, 3.0, 10.725], [6.863, 6.361, 8.812], [1.489, 8.6, 11.647], [8.092, 10.269, 7.759], [0.619, 5.64, 5.818], [4.936, 8.042, 9.625], [3.835, 1.949, 5.192], [0.667, 4.243, 6.648], [4.625, 6.351, 7.537], [8.202, 0.136, 6.164], [4.425, 3.103, 7.434], [7.179, 9.641, 5.352], [0.771, 4.534, 8.246], [8.822, 2.155, 8.393], [4.677, 1.736, 8.272], [5.884, 4.014, 9.815], [8.435, 2.931, 7.026], [0.83, 8.709, 10.157], [9.26, 1.15, 15.419], [3.31, 5.301, 11.096], [4.806, 1.402, 13.038], [1.352, 7.004, 6.278], [7.817, 1.752, 6.041], [5.42, 7.312, 5.191], [9.778, 3.491, 6.326], [10.266, 0.595, 10.042], [3.579, 0.453, 5.835], [9.224, 2.577, 11.538], [2.006, 3.444, 6.215], [4.595, 7.811, 11.188], [9.753, 10.49, 5.684], [1.272, 7.04, 7.912], [4.576, 6.206, 11.469], [5.799, 8.831, 5.757], [3.052, 8.202, 11.477], [2.869, 7.014, 5.73], [3.832, 0.522, 12.09], [7.788, 0.97, 8.807], [6.238, 1.427, 8.596], [0.658, 9.84, 6.18], [8.308, 4.621, 10.167], [2.009, 0.063, 5.625], [0.328, 6.121, 10.225], [0.725, 9.852, 7.789], [7.818, 0.638, 10.374], [6.937, 0.672, 16.602], [3.978, 0.544, 7.413], [3.627, 3.347, 6.038], [0.537, 5.999, 11.822], [2.243, 0.338, 9.942], [5.976, 8.555, 7.35], [4.214, 4.76, 5.439], [7.401, 4.099, 7.549], [2.016, 5.352, 12.064], [0.62, 7.487, 12.438], [4.146, 2.036, 9.758], [8.722, 4.1, 11.659], [1.307, 5.851, 8.997], [9.184, 1.007, 11.172], [3.823, 3.826, 11.471], [0.883, 10.128, 9.383], [9.873, 5.04, 12.317], [4.566, 9.791, 5.274], [4.319, 6.324, 5.934], [1.674, 2.124, 11.955], [2.801, 5.571, 9.588], [7.552, 4.265, 21.984], [10.139, 2.512, 23.083], [4.889, 9.514, 23.076], [8.801, 1.236, 17.423], [10.142, 9.511, 23.08], [8.992, 0.765, 23.508], [6.143, 6.013, 21.5], [3.421, 6.014, 21.696], [2.305, 4.265, 21.987], [5.837, 6.055, 19.416], [3.482, 9.637, 18.594], [0.678, 2.509, 19.316], [10.138, 6.01, 23.082], [6.183, 4.268, 23.459], [7.368, 7.97, 19.785], [2.018, 4.298, 19.864], [0.933, 7.767, 23.449], [1.214, 8.905, 17.341], [5.924, 3.493, 15.116], [2.306, 7.765, 21.979], [1.401, 4.252, 14.317], [8.991, 4.265, 23.511], [10.075, 0.626, 19.025], [0.932, 4.26, 23.457], [10.032, 4.354, 19.571], [10.263, 8.106, 19.421], [10.194, 7.972, 16.718], [1.551, 9.323, 19.253], [2.013, 0.793, 19.901], [7.554, 7.76, 21.981], [4.813, 4.295, 19.762], [3.418, 2.517, 21.699], [4.904, 0.999, 19.517], [9.214, 0.137, 12.519], [4.817, 7.676, 19.956], [0.894, 2.507, 21.501], [6.066, 2.666, 19.333], [8.673, 6.011, 21.689], [8.821, 9.452, 17.376], [6.14, 2.523, 21.5], [7.556, 0.765, 21.981], [3.418, 9.515, 21.688], [5.408, 9.403, 19.458], [6.182, 0.766, 23.448], [8.739, 9.368, 19.382], [3.353, 4.269, 18.3], [8.992, 7.758, 23.508], [2.277, 2.417, 18.076], [8.668, 2.516, 21.694], [3.742, 7.768, 23.506], [7.423, 0.458, 19.699], [4.889, 2.516, 23.086], [7.361, 4.479, 19.764], [2.303, 0.764, 21.982], [11.044, 6.639, 15.444], [3.742, 0.763, 23.507], [1.712, 5.488, 17.62], [0.891, 9.516, 21.495], [6.183, 7.765, 23.452], [5.219, 6.992, 16.484], [8.649, 4.505, 18.052], [3.742, 4.268, 23.516], [4.891, 6.015, 23.085], [0.671, 6.07, 19.364], [6.141, 9.51, 21.493], [5.67, 0.589, 14.085], [5.709, 8.849, 17.376], [4.276, 6.102, 17.959], [0.898, 6.01, 21.502], [3.201, 3.978, 16.193], [0.932, 0.76, 23.455], [8.665, 9.512, 21.699], [1.993, 5.493, 15.678], [7.378, 9.206, 14.593], [2.131, 7.54, 19.89], [2.288, 3.184, 13.26], [5.569, 10.231, 15.904], [4.887, 8.582, 15.018], [7.196, 4.665, 14.626], [3.522, 6.468, 15.356], [4.11, 0.839, 16.386], [4.431, 2.683, 15.9], [10.014, 2.852, 17.619], [9.697, 6.273, 17.831], [8.512, 4.507, 15.825], [6.443, 6.439, 14.661], [10.164, 8.991, 14.865], [4.885, 2.936, 17.714], [3.408, 1.001, 18.432], [3.817, 2.386, 13.938], [8.965, 10.198, 14.351], [5.73, 2.232, 11.951], [7.556, 2.708, 17.984], [5.759, 8.426, 12.089], [6.759, 6.0, 17.504], [6.132, 8.1, 13.788]]}, "run_times": ["melt and quench of 2 cells with the learned potential PET-MAD, 64 runs (168 atoms): 1,980 to 5,431 s each on 4 vCPUs (AMD EPYC, Intel Xeon).", "r²SCAN relaxation, 128 runs (168 atoms): 87 to 1,129 s each on 16 vCPUs (AMD EPYC, Intel Xeon).", "HSE06 single point, 4 runs (168 atoms): 411 to 964 s each on 16 vCPUs (AMD EPYC, Intel Xeon)."]}